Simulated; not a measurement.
{"formula": "PdGeS3", "space_group": "C2/m", "property": "point defect", "of": {"defect": "F on S's site", "site": ["S", "4i", 0.1289, 0, 0.9679]}, "method": {"name": "r²SCAN+rVV10 supercell at one k-point, searched from several starting structures in PBEsol, corrected for its size, and set against HSE06's band edges", "program": "VASP 6.6.1, with our DFT code for the band edges and the permittivity, and pydefect 0.10.1 for the correction", "known_error": "Twenty donors' levels were 0.15 eV from measured ones on average, but the seven deeper than 0.1 eV were 0.4 off and the worst 1.4; formation energies were 0.5 eV off for Schottky and Frenkel pairs, nearly all in halides, and a like calculation of neutral oxygen vacancies was 0.8 eV off."}, "notes": ["F₂ is taken as no richer than at 1000 K and 1 bar, and all else is at 0 K.", "The remaining notes are on the crystal's structure and ground state.", "The gap in r²SCAN+rVV10 is typically 20 to 30% too narrow, by our tests."], "caution": "Some of these results are doubtful; see the notes after them.", "structure": {"cell": {"a": 14.185, "b": 3.462, "c": 9.102, "beta": 106.76}, "sites": [["Pd", "4i", 0.1137, 0, 0.4724], ["Ge", "4i", 0.4145, 0, 0.1917], ["S", "4i", 0.1289, 0, 0.9679], ["S", "4i", 0.3227, 0, 0.3543], ["S", "4i", 0.4221, 0, 0.7073]], "relaxed_in": "r²SCAN+rVV10", "starting_structure": "a calculated one from the Materials Project"}, "values": {"host_band_gap_eV": 2.23, "stable_charges": [1, 0, -1], "transition_levels": [{"charges": "+1/0", "above_valence_band_eV": 1.41, "below_conduction_band_eV": 0.81}, {"charges": "0/-1", "above_valence_band_eV": 1.52, "below_conduction_band_eV": 0.7}], "formation_energy_with_fermi_level_at_valence_band_top_eV": {"+1": 0.17, "0": 1.58, "-1": 3.11}, "formation_energy_with_fermi_level_in_mid_gap_eV": 1.28, "growth_for_these_energies": {"favours_the_defect": "most", "chemical_potentials_from_elements_at_0_K_eV": {"F": -3.11, "S": -0.3}, "in_equilibrium_with": ["solid PdS from the Materials Project", "solid Ge₃F₈ from the Materials Project", "solid PdGeS (structure by analogy)"]}, "unpaired_electrons": {"+1": 0, "0": 1, "-1": 0}, "capture_of_a_carrier": {"charge_before": 0, "captures": "hole", "zero_phonon_line_eV": 1.41, "relaxation_energy_eV": 0.7, "mean_phonon_energy_meV": 23, "huang_rhys_factor": 30.2, "classical_barrier_to_nonradiative_capture_eV": 0.18, "emission_peak_if_radiative_eV": 0.71, "emission_width_at_300_K_eV": 0.46}}, "ground_state": {"method": "r²SCAN+rVV10", "program": "our DFT code", "energy_above_hull_meV_per_atom": 0, "magnetic_order": "none"}, "notes_on_the_results": {"notes": ["Charges from +1 to −1 were calculated, in a supercell of 50 atoms whose images lie 9.9 Å apart. There, at one mean-value k-point, away from Γ, VASP relaxed ten defect structures with PBEsol, and then, with r²SCAN+rVV10, the best at each charge that the defect held. A relaxation stops, often at its first step in the second functional, once it is predicted to gain under 4 meV more in the first or 8 meV in the second, and that gain is counted. One that runs out of steps may have up to 50 meV left. The size correction (after Kumagai and Oba) uses a static permittivity of 5.9 to 11.2 by axis. Of three sites it is on the one that is lowest at a charge of +1, by 0.59 and 0.66 eV in PBEsol. Its other charges were started only there, and on another site its levels may differ.", "Aligned by the mean electrostatic potential, HSE06's valence-band top lies 0.54 eV below r²SCAN+rVV10's, and its conduction-band bottom 0.36 eV above r²SCAN+rVV10's, whose gap is 1.32 eV with the supercell's settings. Unless it is said below, a deep level stays put while those edges move, so its depth changes by that edge's shift.", "At a charge of +1, it has 2 Ge at 2.00 Å, where S had 2 Ge at 2.23 Å, and lies 0.8 Å off the site. At a charge of 0, with one unpaired electron and 40% of the atoms' spin on one Ge, it has 1 Ge at 1.81 Å, where S had 2 Ge at 2.23 Å (of which 1 Ge is now 2.47 Å away), and lies 0.6 Å off the site. At a charge of −1, it has 1 Ge at 1.82 Å, where S had 2 Ge at 2.23 Å (of which 1 Ge is now 2.85 Å away), and lies 0.8 Å off the site.", "At a charge of 0 the defect can capture a hole from the valence-band top, which frees 1.41 eV. The atoms then move, by 5.4 amu^½ Å in mass-weighted distance, and give 0.70 eV to phonons, so the emission peaks at 0.71 eV. By the forces that set off that motion, the phonons' mean energy is 23 meV, and so the Huang–Rhys factor is 30. That makes the band 0.30 eV wide at half its height in the cold, and 0.46 eV at 300 K. The two states' parabolas cross 0.18 eV up, which is the classical barrier to capture without light. Any error in HSE06's gap passes into these energies. Stiff modes rule the phonons' mean energy, so the Huang–Rhys factor is a lower bound. In our tests in GaN, this method's emission peaks were 0.15 to 0.9 eV too low.", "The charge 0 is stable by only 0.06 eV, which is within this method's error, so it may not be stable at all. Only the nearest neighbours are listed, so longer bonds may be left out."]}, "run_times": {"this_property": ["Our DFT code, r²SCAN single point, 2 runs (10 atoms): 12 s (60 k-points) and 22 s (225 k-points) on 4 vCPUs (AMD EPYC).", "Our DFT code, r²SCAN single point with band energies (10 atoms, 60 k-points, bands at 104 k-points): 7 s on 16 vCPUs (AMD EPYC).", "Our DFT code, r²SCAN single point with band energies, 3 runs (10 atoms): from 9 s (96 k-points, bands at 4 k-points) to 12 s (60 k-points, bands at 52 k-points) on 4 vCPUs (AMD EPYC), summing to 33 s.", "Our DFT code, HSE06 single point with band energies (10 atoms, 81 k-points, bands at 5 k-points): 1.8 min on 16 vCPUs (AMD EPYC).", "Our DFT code, r²SCAN DFPT Γ-point phonons, permittivity and Born charges with their ground state (10 atoms, 81 k-points, 192-point k-mesh for the density and further k-points of its own for the field's response): 65 s on 16 vCPUs (AMD EPYC).", "pydefect, finite-size charge corrections, 11 runs: 2 to 4 s each on 4 vCPUs, summing to 31 s.", "Its runs, timed or not, include those on the perfect crystal, and any on an element, but not those behind its hull of competing phases."]}}